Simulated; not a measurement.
{"formula": "Sr2MnPd3As4", "space_group": "P-4m2", "property": "altermagnetism and spin splitting", "method": {"name": "r²SCAN", "program": "dft", "known_error": "Its classing of a given order agreed with a second analysis for all 137 antiferromagnets in our tests, so it is as sure as the calculated order and structure."}, "notes": ["The remaining notes are on the crystal's structure and ground state.", "r²SCAN can give a metal moments that are too large, or that the real one lacks, and can choose the wrong order."], "structure": {"cell": {"a": 4.406, "c": 10.39}, "sites": [["Sr", "2g", 0, 0.5, 0.257], ["Mn", "1a", 0, 0, 0], ["Pd", "1b", 0.5, 0.5, 0], ["Pd", "2g", 0, 0.5, 0.6188], ["As", "1c", 0.5, 0.5, 0.5], ["As", "1d", 0, 0, 0.5], ["As", "2g", 0, 0.5, 0.8651]], "relaxed_in": "r²SCAN", "starting_structure": "a calculated one from the Alexandria database"}, "values": {"is_altermagnet": false, "largest_spin_moment_within_a_sphere_μB": 4.02}, "ground_state": {"method": "r²SCAN", "program": "dft", "energy_above_hull_meV_per_atom": 20, "magnetic_order": "antiferromagnetic"}, "notes_on_the_results": {"notes": ["In the calculated order, spins are parallel out to 9.85 Å, and opposed in all of the Mn–Mn pairs at 10.39 Å and in all at 11.29 Å. The real crystal's pattern can be another.", "It isn't an altermagnet, since a translation takes one spin's atoms to the other's, which makes the two spins' bands the same at every k-point. None of the orders that were searched is one."]}}